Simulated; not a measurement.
{"formula": "La2RhPd", "space_group": "P2_1/m", "property": "Bader charges", "method": {"name": "r²SCAN, with Bader's analysis of the density", "program": "our DFT code", "known_error": "In our tests on over 100 crystals, our DFT code's and VASP's mean charges of an element differed by 0.01 e in the median, and by about 0.3 e at most, in perchlorates, where our DFT code's match a calculation with all the electrons."}, "notes": ["A Bader charge is not an oxidation state: in a salt it's usually smaller, and in an alloy it also counts how the atoms share the space.", "Our own script averages the atoms' charges, and gives any maximum of the density on a bond between two like atoms of a non-metal or metalloid to those atoms.", "Electrons between the atoms, as in an electride, count as an atom's unless the density has a maximum there."], "structure": {"cell": {"a": 6.057, "b": 4.309, "c": 8.018, "beta": 109.47}, "sites": [["La", "2e", 0.2262, 0.25, 0.4398], ["La", "2e", 0.2289, 0.25, 0.9236], ["Rh", "2e", 0.689, 0.25, 0.2928], ["Pd", "2e", 0.6723, 0.25, 0.7943]], "relaxed_in": "r²SCAN", "starting_structure": "a calculated one from the Open Quantum Materials Database"}, "values": {"mean_charges_e": {"La": 1.34, "Rh": -1.43, "Pd": -1.25}, "mean_basin_volumes_Å3": {"La": 22.8, "Rh": 26.6, "Pd": 26.5}}, "ground_state": {"method": "r²SCAN", "program": "our DFT code", "energy_above_hull_meV_per_atom": 5, "magnetic_order": "none"}, "notes_on_the_results": {"notes": ["The remaining notes are on the crystal's structure and ground state.", "The crystal lies 5 meV per atom above another structure of this formula, one built by analogy with a form of Hf₂RhPd, in space group C2/m."]}, "run_times": {"this_property": ["Our DFT code, r²SCAN single point with Bader charges (8 atoms, 480 k-points): 17 s on 16 vCPUs (AMD EPYC)."]}}